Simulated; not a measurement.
{"formula": "Nb2Cr3Si", "space_group": "R-3m", "property": "plasma frequency and Fermi velocity", "method": {"name": "r²SCAN", "program": "The DFT code and BoltzTraP2 26.3.1", "known_error": "In our tests on 28 metals, its plasma frequencies missed the measured ones by 13% in the median and were mostly too high, most of all in the magnets Fe and FeSn, at 1.7 and 2.6 times the measured."}, "notes": ["BoltzTraP2 interpolated the bands from 1834 irreducible k-points. The sums over the Fermi surface are at 300 K, without spin–orbit coupling. The plasma frequency is Drude's, unscreened. All electrons are taken to have one mean free path λ, which isn't calculated. Correlations that make electrons heavier are left out.", "The remaining notes are on the crystal's structure and ground state.", "r²SCAN puts the magnetic metals Cr, Fe and Co too low in energy beside many of their compounds, so one that has been made can seem unstable, most of all where that element is among its competing phases."], "values": {"plasma_frequency_eV": 3.44, "rms_fermi_velocity_1e5_m_per_s": 3.62, "resistivity_times_mean_free_path_1e-16_ohm_m2": 16.1, "lowest_plasma_frequency_eV": 3.41, "highest_plasma_frequency_eV": 3.46, "resistivity_times_mean_free_path_along_best_axis_1e-16_ohm_m2": 15.9, "resistivity_times_mean_free_path_along_worst_axis_1e-16_ohm_m2": 16.3}, "structure": {"cell": {"a": 4.819, "c": 12.254}, "sites": [["Nb", "6c", 0, 0, 0.3767], ["Cr", "9d", 0.5, 0, 0.5], ["Si", "3a", 0, 0, 0]], "relaxed_in": "r²SCAN", "starting_structure": "a calculated one from the Alexandria database"}, "ground_state": {"method": "r²SCAN", "program": "dft", "energy_above_hull_meV_per_atom": 111, "magnetic_order": "none"}, "notes_on_the_results": {"notes": ["The plasma frequency is 3.46 eV in the ab plane and 3.41 along c, with a root mean square of 3.44. On their own k-mesh, these sums have 0.47 states per eV and atom at the Fermi level.", "The resistivity times λ is 15.9 × 10⁻¹⁶ Ω m² in the ab plane and 16.3 along c, with a harmonic mean of 16.1.", "The remaining notes are on the crystal's structure and ground state.", "Another structure of this formula, one from OQMD in space group P6_3/mmc, lies 17 meV per atom below the crystal."]}, "run_times": {"this_property": ["r²SCAN single point with band energies, 5 runs (6 atoms, 8×8×8 k-mesh): from 11 s (bands at 111 k-points) to 28 s (bands at 320 k-points) on 4 vCPUs (Intel Xeon), summing to 85 s.", "r²SCAN single point with band energies, 2 runs (6 atoms, 8×8×8 k-mesh): 5 s (bands at 670 k-points) and 8 s (bands at 1,834 k-points) on 16 vCPUs.", "BoltzTraP2, band interpolation and Boltzmann transport, 4 runs (6 atoms, 5 bands): from 3 s (111 irreducible k-points) to 18 s (1,834 irreducible k-points) on 4 vCPUs (Intel Xeon), summing to 30 s.", "Together these used 11 vCPU-minutes."]}}